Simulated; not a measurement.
{"formula": "LiNpClF4", "space_group": "C2/m", "property": "magnetic ground state among collinear orders", "method": {"name": "r²SCAN", "program": "dft", "known_error": "On compounds of Ce, Yb and the actinides in our tests, it told rightly whether a magnet has a net moment or is an antiferromagnet in 29 of 41, and gave moments to 30 of 43 that have no magnetic order."}, "notes": ["The moments are spins alone, and a site's is that within a sphere whose radius is about 0.4 of its atom's shortest bond.", "The values with spin–orbit coupling rest on a further run, with no atom moved and the spins started along c. All the others leave it out. A small change in an actinide's spin doesn't show that the coupling matters little.", "A partly filled 5f shell has several states in r²SCAN, and a calculation can end in one that is up to 0.1 eV per atom above the lowest, with another gap and another ranking of the magnetic orders.", "The moments on neptunium are the spins alone, without the orbital moment, which opposes the spin and is usually as large or larger. The real moments on neptunium, and their order, may be quite different, or they may vanish.", "r²SCAN puts the filled 5f levels of neptunium too high and the empty ones too low, so the real gap may be much wider than r²SCAN's, as it was by 1.5 to 2 eV in our tests of three dioxides."], "caution": "Some of these results are doubtful; see the notes after them.", "structure": {"cell": {"a": 10.267, "b": 7.095, "c": 6.885, "beta": 107.55}, "sites": [["Li", "4i", 0.13, 0, 0.2738], ["Np", "4i", 0.2706, 0, 0.8743], ["Cl", "4i", 0.4946, 0, 0.2358], ["F", "4i", 0.0557, 0, 0.8256], ["F", "4i", 0.198, 0, 0.5516], ["F", "8j", 0.2126, 0.1882, 0.148]], "relaxed_in": "r²SCAN", "starting_structure": "a calculated one from the Alexandria database"}, "values": {"magnetic_order": "ferromagnetic", "kind_of_order_is_decided_in_this_method": false, "net_moment_μB_per_formula_unit": 3.0, "magnetisation_T": 0.29, "site_moments_μB": {"Np": 2.53}, "with_spin_orbit": {"sizes_of_spin_moments_μB": {"Np": 2.4}, "net_spin_moment_μB_per_formula_unit": 2.87}, "without_it_on_the_same_k_points": {"sizes_of_spin_moments_μB": {"Np": 2.53}, "net_spin_moment_μB_per_formula_unit": 3.0}, "list_of_orders": [{"order": "spins opposed in none of the Np–Np pairs at 4.03 Å, all at 4.50 Å and none at 6.17 Å", "energy_meV_per_magnetic_atom": 0.0}, {"order": "parallel spins", "energy_meV_per_magnetic_atom": 0}, {"order": "spins opposed in none of the Np–Np pairs at 4.03 Å, all at 4.50 Å and all at 6.17 Å", "energy_meV_per_magnetic_atom": 0.0}, {"order": "spins opposed in none of the Np–Np pairs at 4.03 Å, none at 4.50 Å and all at 6.17 Å", "energy_meV_per_magnetic_atom": 0.1}, {"order": "spins opposed in all of the Np–Np pairs at 4.03 Å, none at 4.50 Å and all at 6.17 Å", "energy_meV_per_magnetic_atom": 0.4}]}, "ground_state": {"method": "r²SCAN", "program": "dft", "energy_above_hull_meV_per_atom": 17}, "notes_on_the_results": {"notes": ["By their coarse meshes of k-points, the list's energies can be several meV off.", "The lowest orders that were compared lie within 1 meV per magnetic atom of each other, so in this method the crystal would order only below about 10 K, if at all, unless other pairs of spins couple more strongly.", "The magnetic order is undecided, since the lowest states are too close to rank with confidence. One of them has opposed spins and no net moment, and the values are for another.", "This is the lowest state found from 16 collinear starts. The list's distances and energies, per Np, are from rougher runs with fewer k-points, on the structure relaxed from parallel spins. With the full k-points, and relaxed only where that promised a gain, the best other state lies within 0.1 meV per Np of it. The gap depends on the order: in r²SCAN and on the same k-points, another state, with opposed spins and no net moment, has a gap that is 0.17 eV wider. The list leaves out further states, from +0.1 up."]}}